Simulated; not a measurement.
{"formula": "Mg2Ni2Ga3", "space_group": "C2/m", "property": "relaxed structure and formation energy", "method": {"name": "r²SCAN", "program": "dft", "known_error": "On alloys and other crystals with few anions or none in our tests, it missed measured formation enthalpies by 0.05 eV per atom and volumes by 1.5% on average. Its competing phases and elements may have used any of our builds. Put on one zero, their energies agreed within 0.13 meV per atom in nine of ten, but about one magnetic run in fifty ended in another state."}, "notes": ["A learned potential took the relaxation's first steps, and DFT finished it. No distortion of lower symmetry was looked for, except any that an order of spins or orbitals brings, so the crystal may be unstable against one.", "The hull is built from a list of measured and predicted phases of these elements, in the same method. Most of those were relaxed by a learned potential and then loosely by DFT, which in a few left the potential's cell as it was.", "In our tests the cohesive energies of 22 transition metals missed by 0.4 eV per atom on average, and a compound carries its elements' errors in proportion.", "The states at the Fermi level are averaged over about 0.1 eV.", "A label such as Ga1 counts that element's sites, in the structure's order.", "The formation energy is relative to hcp Mg, ferromagnetic fcc Ni and α-Ga.", "Our list of phases has no other structure of this formula, so none was compared."], "structure": {"cell": {"a": 9.199, "b": 3.896, "c": 6.488, "beta": 113.66}, "sites": [["Mg", "4i", 0.3474, 0, 0.2095], ["Ni", "4i", 0.374, 0, 0.8012], ["Ga", "2a", 0, 0, 0], ["Ga", "4i", 0.1377, 0, 0.4529]], "relaxed_in": "r²SCAN", "before_relaxation": {"source": "a calculated one from the Open Quantum Materials Database", "space_group": "C2/m", "cell": {"a": 9.278, "b": 3.927, "c": 6.535, "beta": 113.14}, "sites": [["Mg", "4i", 0.3467, 0, 0.2075], ["Ni", "4i", 0.3728, 0, 0.8008], ["Ga", "2a", 0, 0, 0], ["Ga", "4i", 0.1362, 0, 0.4541]]}}, "values": {"formation_energy_eV_per_atom": -0.358, "energy_above_hull_meV_per_atom": 0, "cohesive_energy_eV_per_atom": 3.39, "band_gap_eV": 0.0, "states_at_fermi_level_per_eV_per_atom": 0.28, "unenhanced_sommerfeld_coefficient_mJ_per_K2_per_mol_of_atoms": 0.67, "density_g_per_cm3": 5.85, "volume_Å3_per_atom": 15.21, "magnetic_order": "none", "dimensions_of_bonding": 3, "is_polar": false, "nearest_neighbours_Å": {"Ni–Ga": 2.37, "Mg–Ni": 2.59}, "neighbours": {"Mg": "4 Ni (1 at 2.59, 1 at 2.76 and 2 at 2.80 Å), 8 Ga at 2.89 to 3.17 Å and 2 Mg at 3.24 Å", "Ni": "5 Ga (2 at 2.37, 1 at 2.43 and 2 at 2.53 Å), 4 Mg (1 at 2.59, 1 at 2.76 and 2 at 2.80 Å) and 1 Ni at 2.69 Å", "Ga1": "4 Ni at 2.37 Å, 2 Ga at 2.69 Å and 6 Mg (2 at 2.93 and 4 at 3.02 Å) [distorted icosahedron]", "Ga2": "3 Ni (1 at 2.43 and 2 at 2.53 Å), 4 Ga (1 at 2.69, 2 at 2.72 and 1 at 2.83 Å) and 5 Mg (2 at 2.89, 1 at 2.94 and 2 at 3.17 Å)"}, "lowest_mixture_of_other_formulas": [{"formula": "MgNiGa2", "space_group": "Cmcm", "share_of_atoms": 0.571, "formation_energy_eV_per_atom": -0.334, "structure_is_by_analogy": true}, {"formula": "MgNiGa", "space_group": "Cmcm", "share_of_atoms": 0.429, "formation_energy_eV_per_atom": -0.383, "structure_is_from": "our own calculations"}], "energy_above_that_mixture_meV_per_atom": -3}, "notes_on_the_results": {"notes": ["The relaxed crystal is itself among the listed phases, one from OQMD.", "No lower state came from starting with parallel spins."]}, "run_times": {"relaxation_and_ground_state": ["The learned potential PET-OMat, first guess at the structure, which DFT may not use (7 atoms): 7 s on 4 vCPUs (Intel Xeon).", "r²SCAN single point, 4 runs (7 atoms): from 9 s (336 k-points, light settings) to 16 s (336 k-points, spin-polarised, light settings) on 4 vCPUs (AMD EPYC), summing to 50 s.", "r²SCAN single point (7 atoms, 864 k-points): 9 s on 16 vCPUs (AMD EPYC).", "r²SCAN relaxation, 2 runs (7 atoms): 11 s (400 k-points, 7 steps) and 14 s (864 k-points, 5 steps) on 16 vCPUs (AMD EPYC).", "r²SCAN single point with band energies (7 atoms, 450 k-points, bands at 546 k-points): 9 s on 16 vCPUs (AMD EPYC).", "Together these used 15 vCPU-minutes."]}}